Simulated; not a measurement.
{"formula": "ScRh5Al4", "space_group": "P4/mmm", "property": "relaxed structure and formation energy", "method": {"name": "r²SCAN", "program": "dft", "known_error": "On alloys and other crystals with few anions or none in our tests, it missed measured formation enthalpies by 0.05 eV per atom and volumes by 1.5% on average. Its competing phases and elements may have used any of our builds. Put on one zero, their energies agreed within 0.13 meV per atom in nine of ten, but about one magnetic run in fifty ended in another state."}, "notes": ["A learned potential took the relaxation's first steps, and DFT finished it. No distortion of lower symmetry was looked for, except any that an order of spins or orbitals brings, so the crystal may be unstable against one.", "The hull is built from a list of measured and predicted phases of these elements, in the same method. Most of those were relaxed by a learned potential and then loosely by DFT, which in a few left the potential's cell as it was.", "In our tests the cohesive energies of 22 transition metals missed by 0.4 eV per atom on average, and a compound carries its elements' errors in proportion.", "The states at the Fermi level are averaged over about 0.1 eV.", "A label such as Rh1 counts that element's sites, in the structure's order.", "The formation energy is relative to hcp Sc (ferromagnetic in r²SCAN, unlike the real metal; the moments lower that metal by about 40 meV per Sc atom), fcc Rh and fcc Al.", "Our list of phases has no other structure of this formula, so none was compared."], "structure": {"cell": {"a": 3.017, "c": 15.219}, "sites": [["Sc", "1a", 0, 0, 0], ["Rh", "1d", 0.5, 0.5, 0.5], ["Rh", "2h", 0.5, 0.5, 0.1125], ["Rh", "2h", 0.5, 0.5, 0.3063], ["Al", "2g", 0, 0, 0.2073], ["Al", "2g", 0, 0, 0.4027]], "relaxed_in": "r²SCAN", "before_relaxation": {"source": "a calculated one from the Alexandria database", "space_group": "P4/mmm", "cell": {"a": 3.026, "c": 15.486}, "sites": [["Sc", "1a", 0, 0, 0], ["Rh", "1d", 0.5, 0.5, 0.5], ["Rh", "2h", 0.5, 0.5, 0.114], ["Rh", "2h", 0.5, 0.5, 0.3071], ["Al", "2g", 0, 0, 0.2076], ["Al", "2g", 0, 0, 0.4029]]}}, "values": {"formation_energy_eV_per_atom": -1.128, "energy_above_hull_meV_per_atom": 36, "cohesive_energy_eV_per_atom": 5.69, "band_gap_eV": 0.0, "states_at_fermi_level_per_eV_per_atom": 0.28, "unenhanced_sommerfeld_coefficient_mJ_per_K2_per_mol_of_atoms": 0.65, "density_g_per_cm3": 8.0, "volume_Å3_per_atom": 13.85, "magnetic_order": "none", "dimensions_of_bonding": 3, "is_polar": false, "nearest_neighbours_Å": {"Rh–Al": 2.57, "Sc–Rh": 2.74}, "neighbours": {"Sc": "8 Rh at 2.74 Å, 4 Sc at 3.02 Å and 2 Al at 3.15 Å", "Rh1": "8 Al at 2.60 Å and 6 Rh (2 at 2.95 and 4 at 3.02 Å)", "Rh2": "4 Al at 2.57 Å, 4 Sc at 2.74 Å and 5 Rh (1 at 2.95 and 4 at 3.02 Å)", "Rh3": "8 Al (4 at 2.59 and 4 at 2.61 Å) and 6 Rh (2 at 2.95 and 4 at 3.02 Å)", "Al1": "8 Rh (4 at 2.57 and 4 at 2.61 Å), 5 Al (1 at 2.97 and 4 at 3.02 Å) and 1 Sc at 3.15 Å", "Al2": "8 Rh (4 at 2.59 and 4 at 2.60 Å) and 6 Al (1 at 2.96, 1 at 2.97 and 4 at 3.02 Å)"}, "lowest_mixture_of_other_formulas": [{"formula": "RhAl", "space_group": "Pm-3m", "share_of_atoms": 0.6, "formation_energy_eV_per_atom": -1.167, "structure_is_from": "the Materials Project"}, {"formula": "ScRh2Al", "space_group": "Fm-3m", "share_of_atoms": 0.4, "formation_energy_eV_per_atom": -1.161, "structure_is_from": "the Materials Project"}], "energy_above_that_mixture_meV_per_atom": 36}, "notes_on_the_results": {"notes": ["No lower state came from starting with parallel spins.", "Its electrons could fill whole bands, but these overlap the next by at least 1.20 eV."]}, "run_times": {"relaxation_and_ground_state": ["The learned potential PET-MAD, first guess at the structure, which DFT may not use (10 atoms): 9 s on 4 vCPUs (Intel Xeon).", "r²SCAN single point, 5 runs (10 atoms): from 7 s (256 k-points, light settings) to 13 s (256 k-points, spin-polarised, light settings) on 4 vCPUs (AMD EPYC), summing to 54 s.", "r²SCAN relaxation (10 atoms, 288 k-points, 5 steps): 17 s on 4 vCPUs (AMD EPYC).", "r²SCAN relaxation (10 atoms, 676 k-points, 5 steps): 13 s on 16 vCPUs (AMD EPYC).", "r²SCAN single point with band energies (10 atoms, 324 k-points, bands at 169 k-points): 9 s on 16 vCPUs (AMD EPYC).", "Together these used 11 vCPU-minutes."]}}